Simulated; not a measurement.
{"formula": "Y4MgZn3", "space_group": "Pmmm", "property": "surface energy and work function", "of": {"face": "(0 0 1)", "terminations": ["YZn, with Y at 2.43 Å beneath it as cut", "Y, with Zn at 0.21 Å beneath it as cut"]}, "method": {"name": "r²SCAN on a slab", "program": "dft", "known_error": "In our r²SCAN tests, work functions were 0.2 eV too low on average and up to 0.7 (37 faces of 16 crystals), and five elements' mean surface energies within 21% of measurement; compounds' are untested."}, "notes": ["The surface stress is rough: in our test on one face of a metal, it went from 0.8 to 1.9 N/m with the mesh and the thickness.", "The cut breaks 21.5 Y–Zn (3.03 to 3.20 Å) and 10.8 Y–Y (3.53 Å) bonds per nm², for the two new faces together.", "The slab's two sides differ, so its energy and stress are their means, and any pair of numbers is in the order of the terminations.", "The slab is bare and stoichiometric. A learned potential (PET-OMat) chose its cut and starting positions, from which r²SCAN relaxed it, with its middle held. A reconstruction may have been missed, and no other thickness was tried."], "values": {"mean_surface_energy_J_per_m2": 1.15, "work_function_eV": [3.63, 3.39], "mean_tensile_surface_stress_averaged_over_directions_N_per_m": 1.0, "outer_atoms_move_out_from_slab_middle_A": [{"Y": -0.11, "Zn": -0.07}, {"Y": 0.01}]}, "structure": {"cell": {"a": 3.631, "b": 5.124, "c": 10.224}, "sites": [["Y", "1a", 0, 0, 0], ["Y", "1c", 0, 0, 0.5], ["Y", "2r", 0, 0.5, 0.2627], ["Mg", "1f", 0.5, 0.5, 0], ["Zn", "1h", 0.5, 0.5, 0.5], ["Zn", "2s", 0.5, 0, 0.2418]], "relaxed_in": "r²SCAN", "starting_structure": "a calculated one from the Alexandria database", "slab": {"atoms": 16, "thickness_A": 20.4, "surface_cell": {"a": 3.63, "b": 5.12, "gamma": 90.0}}}, "ground_state": {"method": "r²SCAN", "program": "dft", "energy_above_hull_meV_per_atom": 16, "magnetic_order": "none"}, "notes_on_the_results": {"notes": ["Another cut of this face gives 1.08 J/m², as the mean of its two sides."]}, "run_times": {"this_property": ["The learned potential PET-OMat, first guess at the structure, which DFT may not use (8 atoms): 7 s on 4 vCPUs (AMD EPYC).", "The learned potential PET-OMat, screening and relaxations of candidate slabs, 3 runs (at most 112 atoms): from 34 s (1 face) to 2.8 min (12 faces) on 16 vCPUs (AMD EPYC), summing to 4.5 min.", "r²SCAN relaxation in a fixed cell, 5 runs (cell with vacuum): from 36 s (16 atoms, 80 k-points, 4 steps) to 82 s (24 atoms, 40 k-points, 4 steps) on 16 vCPUs (Intel Xeon), summing to 5.4 min.", "r²SCAN single point, 8 runs: from 15 s (8 atoms, 1,170 k-points) to 74 s (24 atoms, 90 k-points, cell with vacuum) on 16 vCPUs (Intel Xeon), summing to 5.3 min.", "Together these used 4.1 vCPU-hours.", "These runs were for 5 cuts of its faces together."]}}